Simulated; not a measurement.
{"formula": "Mn2WAl", "space_group": "Fm-3m", "property": "relaxed structure and formation energy", "method": {"name": "r²SCAN", "program": "our DFT code", "known_error": "On magnetic metals in our tests, it missed measured formation enthalpies by 0.08 eV per atom and volumes by 2% on average. Its competing phases and elements may have used one too. Put on one zero, their energies agreed within 0.13 meV per atom in nine of ten, but about one magnetic run in fifty ended in another state."}, "notes": ["A learned potential took the relaxation's first steps, and DFT finished it. No distortion of lower symmetry was looked for, except any that an order of spins or orbitals brings, so the crystal may be unstable against one.", "The values with spin–orbit coupling rest on a further run, with no atom moved and the spins started along c. All the others leave it out. In our tests on six compounds, our DFT code and VASP differed by 0.01 eV per atom on average in the coupling's effect on the formation energy.", "The hull is built from a list of measured and predicted phases of these elements, in the same method. Most of those were relaxed by a learned potential and then loosely by DFT, which in a few left the potential's cell as it was.", "In our tests the cohesive energies of 22 transition metals missed by 0.4 eV per atom on average, and a compound carries its elements' errors in proportion.", "The states at the Fermi level are averaged over about 0.1 eV.", "Our list of phases has no other structure of this formula, so none was compared.", "The magnetic orders were compared without spin–orbit coupling, which is strong on W, and can change which is lowest.", "r²SCAN can give a metal moments that are too large, or that the real one lacks, and can choose the wrong order.", "r²SCAN's large moments on Mn made several metals' volumes over 5% too large in our tests."], "structure": {"cell": {"a": 6.11}, "sites": [["Mn", "8c", 0.25, 0.25, 0.25], ["W", "4a", 0, 0, 0], ["Al", "4b", 0.5, 0.5, 0.5]], "relaxed_in": "r²SCAN", "before_relaxation": {"source": "a calculated one from the Open Quantum Materials Database", "space_group": "Fm-3m", "cell": {"a": 5.881}, "sites": [["Mn", "8c", 0.25, 0.25, 0.25], ["W", "4a", 0, 0, 0], ["Al", "4b", 0.5, 0.5, 0.5]]}}, "values": {"formation_energy_eV_per_atom": -0.081, "energy_above_hull_meV_per_atom": 93, "cohesive_energy_eV_per_atom": 4.58, "band_gap_eV": 0.0, "states_at_fermi_level_per_eV_per_atom": 0.38, "unenhanced_sommerfeld_coefficient_mJ_per_K2_per_mol_of_atoms": 0.89, "density_g_per_cm3": 9.34, "volume_Å3_per_atom": 14.26, "magnetic_order": "ferrimagnetic", "kind_of_order_is_decided_in_this_method": true, "net_moment_μB_per_formula_unit": 5.16, "formation_energy_with_spin_orbit_eV_per_atom": -0.07, "band_gap_with_spin_orbit_eV": 0.0, "states_at_fermi_level_with_spin_orbit_per_eV_per_atom": 0.39, "dimensions_of_bonding": 3, "is_polar": false, "nearest_neighbours_Å": {"Mn–Al": 2.65, "Mn–W": 2.65}, "neighbours": {"Mn": "4 W at 2.65 Å, 4 Al at 2.65 Å and 6 Mn at 3.06 Å", "W": "8 Mn at 2.65 Å and 6 Al at 3.06 Å", "Al": "8 Mn at 2.65 Å and 6 W at 3.06 Å"}, "lowest_mixture_of_other_formulas": [{"formula": "Mn3Al", "space_group": "I4/mmm", "share_of_atoms": 0.5, "formation_energy_eV_per_atom": -0.186, "structure_is_from": "our own calculations"}, {"formula": "MnAl", "space_group": "P4/mmm", "share_of_atoms": 0.25, "formation_energy_eV_per_atom": -0.324, "structure_is_from": "the Materials Project"}, {"formula": "W", "share_of_atoms": 0.25}], "energy_above_that_mixture_meV_per_atom": 93}, "notes_on_the_results": {"notes": ["The formation energy is relative to antiferromagnetic δ-Mn (lower in r²SCAN than its usual form), bcc W and fcc Al."]}, "run_times": {"relaxation_and_ground_state": ["The learned potential PET-OMat, first guess at the structure, which DFT may not use (4 atoms): 8 s on 4 vCPUs (AMD EPYC).", "Our DFT code, r²SCAN single point, 2 runs (4 atoms, spin-polarised): 6 s (9×9×9 k-mesh, light settings) and 8 s (6×6×6 k-mesh) on 4 vCPUs (AMD EPYC).", "Our DFT code, r²SCAN relaxation, 2 runs (4 atoms, 9×9×9 k-mesh, spin-polarised, 6 steps): 8 to 15 s each on 4 vCPUs (AMD EPYC).", "Our DFT code, r²SCAN relaxation, 4 runs (spin-polarised): from 7 s (4 atoms, 16×16×16 k-mesh, 3 steps) to 11 s (8 atoms, 360 k-points, 6 steps) on 16 vCPUs (AMD EPYC), summing to 39 s.", "Our DFT code, r²SCAN single point, 10 runs (spin-polarised): from 5 s (4 atoms, 9×9×9 k-mesh, light settings) to 22 s (8 atoms, 810 k-points) on 4 vCPUs (AMD EPYC), summing to 2.1 min.", "Our DFT code, r²SCAN relaxation, with its SCF unconverged (8 atoms, 360 k-points, spin-polarised, 5 steps): 4.1 min on 16 vCPUs (AMD EPYC).", "Our DFT code, r²SCAN relaxation (8 atoms, 360 k-points, spin-polarised, 13 steps): 5.4 min on 16 vCPUs (AMD EPYC).", "Our DFT code, r²SCAN single point with band energies (4 atoms, 15×15×15 k-mesh, bands at 132 k-points, spin-polarised): 13 s on 4 vCPUs (AMD EPYC).", "Our DFT code, r²SCAN single point with density of states (4 atoms, 13×13×13 k-mesh, spin-polarised): 13 s on 4 vCPUs (AMD EPYC).", "Our DFT code, r²SCAN+SOC single point with density of states (4 atoms, 13×13×13 k-mesh): 40 s on 16 vCPUs (AMD EPYC).", "Together these used 3.1 vCPU-hours."]}}